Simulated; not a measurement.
{"title": "K dissolved in Re", "series": ["Guests in Re, on the host's site", "K in elemental metals, on the host's site"], "method": "Plane-wave PAW DFT in our DFT code, in a neutral periodic cell of the ideal crystal, of fixed size, at 0 K, with no zero-point energy or spin–orbit coupling. The learned potential PET-OMat-S 1.0 proposed starting structures, and gives none of the values. r²SCAN relaxed them with quicker settings: a 2×2×2 k-mesh, a smearing of 0.2 eV, coarser grids, larger cores for a host's late metals, and plane waves that fade out around 390 eV. r²SCAN's energies are single points at those structures, on a 6×6×5 mesh (interpolated from a coarser one) with that cutoff at 450 eV and a search for lower electronic and magnetic states, and are extrapolated from a smearing of 0.1 eV to none. PBEsol, RPBE and optB86b-vdW gave single points on the coarse mesh, with spin only where r²SCAN has moments and with those structures stretched to each one's own lattice, and take r²SCAN's correction for the mesh.", "definitions": "A solution energy is that of putting one guest atom in the crystal, and is positive where that costs energy. The guest comes from body-centred cubic K. A removed host atom joins the host. A relaxation volume is by how much the defect would swell the crystal at a fixed shape (which the bulk modulus also assumes), from the cell's pressure. The strain energy is roughly what that swelling would take off the solution energy, and hasn't been taken off. A route's highest saddle includes the making of any vacancy, and so is its activation energy in equilibrium, along its easiest direction. Routes and sites that aren't listed aren't compared, and may be lower.", "known_errors": "These solution energies haven't been checked against measurements. In metals, solutes' activation energies by vacancies were on average 6% off the measured ones, and their differences 74%. That misses our mark for the differences. In tests, a final mesh 1.6 times as dense moved 9 solution energies by 0.03 eV on average (0.9% of their size, and 0.06 eV at most). Cells of twice the size moved 15 solution energies by 0.05 eV on average (1.4% of their size, and 0.19 eV at most). VASP in our DFT code's place moved 9 solution energies by 0.01 eV on average (0.3% of their size, and 0.03 eV at most).", "doubts": ["Some of these results are doubtful; see the notes after them."], "host": {"name": "Re", "structure": "hexagonal close-packed", "space_group": "P6_3/mmc (194)", "r²SCAN lattice constants, Å": [2.759, 2.759, 4.46], "r²SCAN bulk modulus, GPa": 387, "supercell": "96 sites, at least 11.04 Å from their images"}, "sites": {"on the Re site": {"solution energy, eV": {"r²SCAN": 7.85, "PBEsol": 7.75, "RPBE": 7.97, "optB86b-vdW": 7.45}, "agreement": "r²SCAN, PBEsol, RPBE and optB86b-vdW put it from 7.45 to 7.97 eV, a spread of 7% of r²SCAN's value.", "in r²SCAN": {"guest's nearest atoms' distances, Å": {"Re": [2.86, 2.86, 2.86, 2.86, 2.86, 2.86, 2.86, 2.86, 2.86, 2.86, 2.87, 2.87]}, "guest's Bader charge, e": 0.47, "guest's Bader volume, Å³": 11.7, "guest's moment, μB": 0.0, "relaxation volume, Å³": 8.4, "those distances in the perfect crystal, Å": {"Re": [2.74, 2.74, 2.74, 2.74, 2.74, 2.74, 2.76, 2.76, 2.76, 2.76, 2.76, 2.76]}, "guest's distance from the site, Å": 0.0, "largest move of a host atom, Å": 0.13, "strain energy of the fixed cell, eV": 0.06, "atoms around the guest (x y z from it, Å)": "Re -2.86 -0.05 0.00; Re 1.47 -2.46 0.00; Re 2.86 -0.04 0.00; Re -1.39 2.50 0.00; Re 1.41 -0.81 -2.36; Re 1.41 -0.81 2.36; Re -1.41 -0.81 -2.36; Re 0.00 1.63 -2.36; Re -1.41 -0.81 2.36; Re 0.00 1.63 2.36; Re -1.47 -2.46 0.00; Re 1.40 2.50 0.00"}}}, "compared": {"each route's highest saddle over the guest on its lowest site, eV": {"by vacancies": {"r²SCAN": 3.68, "PBEsol": 4.08, "RPBE": 3.56, "optB86b-vdW": 3.9}}}, "notes_on_the_results": {"doubts": ["In r²SCAN the guest and a vacancy on the Re sites still attract by 0.26 eV when 4.77 Å apart. If that comes from the cell's size, that site's solution, binding and activation energies are off by up to as much.", "The route by vacancies has doubts, which its own record lists."]}, "run_times": ["r²SCAN relaxation of the perfect supercell, in our DFT code (96 atoms): 49 s on 16 vCPUs (AMD EPYC).", "r²SCAN single points at the full cutoff, on the fine mesh with a search for lower electronic states, and on the coarse mesh, in our DFT code (96 atoms): 520 s on 16 vCPUs (AMD EPYC).", "single points in PBEsol, RPBE, optB86b-vdW, in our DFT code (96 atoms): 114 s on 8 vCPUs (AMD EPYC).", "relaxations of a reference crystal or molecule in each functional, in our DFT code, 4 runs (2 atoms): 7 to 15 s each on 8 vCPUs (AMD EPYC).", "a search for single sites' forms with the learned potential PET-OMat-S 1.0, which only proposes structures (96 atoms): 76 s on 4 vCPUs (AMD EPYC).", "r²SCAN relaxations of one site, in our DFT code (96 atoms): 80 s on 8 vCPUs (AMD EPYC 9755).", "r²SCAN single points at the full cutoff, on the fine mesh with a search for lower electronic states, and on the coarse mesh, in our DFT code (96 atoms): 31 s on one H100.", "single points in PBEsol, RPBE, optB86b-vdW, in our DFT code (96 atoms): 11 s on one H100."]}